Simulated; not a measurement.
{"formula": "TmCd", "space_group": "Pm-3m", "property": "relaxed structure and ground state", "method": {"name": "AM05", "program": "VASP 6.6.1", "in_general": "The crystal is relaxed with density functional theory in VASP, a plane-wave PAW code, using AM05, a GGA functional, with spin. DFT starts from a learned potential's guess (PET-MAD or PET-OMat) where that lies near the starting structure, and from the starting structure too where the guess goes far. A few collinear magnetic orders are tried wherever a moment survives, and the relaxation keeps the starting symmetry unless such an order lowers it. All this is at 0 K, for perfectly ordered crystals, without zero-point energy, spin–orbit coupling, a Hubbard U or long-range dispersion forces. VASP gives the energies, forces and stresses, and our own optimiser moves the atoms and the cell, with the stress corrected for the finite cutoff.", "caveats": ["Holding 4f in the core can leave false steps in formation energy against La and Lu, which keep it in the valence. We haven't measured them in AM05. A frozen 4f shell overstates the lanthanides' contraction. In our r²SCAN tests against measured cells, insulators' volumes were typically 2% too large with Pr or Nd and 1 to 2% too small with Dy to Tm, against 0.5% too large with Y, La or Lu.", "Our PAW files hold the 4f electrons of Tm in the core, as those of a trivalent ion, so its 4f moments and levels are left out unless a method treats that shell by name."]}, "notes": ["Tm is calculated as trivalent, with its 4f electrons held in the core, so their moment and levels are left out.", "Holding 4f in the core can leave false steps in formation energy against La and Lu, which keep it in the valence. We haven't measured them in AM05. A frozen 4f shell overstates the lanthanides' contraction. In our r²SCAN tests against measured cells, insulators' volumes were typically 2% too large with Pr or Nd and 1 to 2% too small with Dy to Tm, against 0.5% too large with Y, La or Lu."], "values": {"volume_Å3_per_atom": 24.1, "density_g_per_cm3": 9.69, "formation_energy_eV_per_atom": -0.325, "band_gap_eV": 0.0, "magnetic_order_without_4f_moments": "none"}, "structure": {"cell": {"a": 3.639}, "sites": [["Tm", "1a", 0, 0, 0], ["Cd", "1b", 0.5, 0.5, 0.5]], "relaxed_in": "AM05", "starting_structure": "a measured one from the Crystallography Open Database", "before_relaxation": {"space_group": "Pm-3m", "cell": {"a": 3.645}, "sites": [["Tm", "1a", 0, 0, 0], ["Cd", "1b", 0.5, 0.5, 0.5]]}}, "measured": ["Measured at an unlisted temperature: a = 3.645 Å (Dopovidi Akademii Nauk Ukrains'koi RSR, page 1025, 1966; COD 1524774). The relaxed volume is 0.5% smaller."], "notes_on_the_results": {"notes": ["Relaxed TmCd: space group Pm-3m, 2 atoms in the primitive cell, 24.10 Å³ per atom, 9.69 g/cm³", "Neighbours: Tm has 8 Cd at 3.15 Å and 6 Tm at 3.64 Å. Cd has 8 Tm at 3.15 Å and 6 Cd at 3.64 Å.", "Formation energy: −0.325 eV per atom, from hcp Tm (space group P6_3/mmc) and hcp Cd (space group P6_3/mmc).", "Magnetism: no moments. No lower state came from starting with parallel spins. Tm's 4f moment is left out, since its 4f electrons are held in the core.", "Band gap (AM05): none, so it is a metal. The density of states at the Fermi level, averaged over about 0.1 eV, is 0.94 per eV per atom."]}, "run_times": {"this_calculation": ["The learned potential PET-OMat, first guess at the structure, which DFT may not use (2 atoms): 10 s on 4 vCPUs (Intel Xeon).", "VASP, AM05 single point, 3 runs (2 atoms, light settings): from 7 s (864 k-points) to 14 s (864 k-points, spin-polarised) on 16 vCPUs, summing to 29 s.", "The learned potential PET-OMat, finite-difference Hessian to precondition DFT's relaxation, 2 runs (2 atoms): 9 to 10 s each on 4 vCPUs (Intel Xeon).", "VASP, AM05 relaxation, 2 runs (2 atoms, 3 steps): 26 s (2,916 k-points) and 2.0 min (11×11×11 k-mesh) on 16 vCPUs.", "VASP, AM05 single point with band energies (2 atoms, 11×11×11 k-mesh, bands at 91 k-points): 14 s on 16 vCPUs (Intel Xeon).", "Together these used 52 vCPU-minutes."]}}